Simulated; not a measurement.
{"formula": "YAl2", "space_group": "P6_3/mmc", "property": "Bader charges", "method": {"name": "r²SCAN, with Bader's analysis of the density", "program": "our DFT code", "known_error": "In our tests on over 100 crystals, our DFT code's and VASP's mean charges of an element differed by 0.01 e in the median, and by about 0.3 e at most, in perchlorates, where our DFT code's match a calculation with all the electrons."}, "notes": ["Sites are numbered by element in the order of the structure's list, and are given only where an element's atoms differ by 0.05 e or more.", "A Bader charge is not an oxidation state: in a salt it's usually smaller, and in an alloy it also counts how the atoms share the space.", "Our own script averages the atoms' charges, and gives any maximum of the density on a bond between two like atoms of a non-metal or metalloid to those atoms.", "Electrons between the atoms, as in an electride, count as an atom's unless the density has a maximum there."], "structure": {"cell": {"a": 5.527, "c": 9.169}, "sites": [["Y", "4f", "1/3", "2/3", 0.0673], ["Al", "2a", 0, 0, 0], ["Al", "6h", 0.8298, 0.6596, 0.25]], "relaxed_in": "r²SCAN", "starting_structure": "a calculated one from the Alexandria database"}, "values": {"mean_charges_e": {"Y": 1.39, "Al": -0.69}, "charges_of_unlike_sites_e": {"Al1": -0.6, "Al2": -0.72}, "mean_basin_volumes_Å3": {"Y": 17.1, "Al": 21.8}}, "ground_state": {"method": "r²SCAN", "program": "our DFT code", "energy_above_hull_meV_per_atom": 16, "magnetic_order": "none"}, "notes_on_the_results": {"notes": ["The remaining notes are on the crystal's structure and ground state.", "The crystal lies 16 meV per atom above another structure of this formula, one from the Materials Project in space group Fd-3m."]}, "run_times": {"this_property": ["Our DFT code, r²SCAN single point with Bader charges (12 atoms, 486 k-points): 19 s on 4 vCPUs (AMD EPYC)."]}}